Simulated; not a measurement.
{"formula": "Fe2Ni6Au", "space_group": "C2/m", "property": "electric field gradients and quadrupole couplings", "method": {"name": "r²SCAN", "program": "our DFT code", "known_error": "These runs use our DFT code's usual PAW data, as the ground state did."}, "notes": ["The gradients are for atoms at rest. Vzz is the tensor's principal value of largest size. A coupling is the size of eQVzz/h, for the isotope's tabulated quadrupole moment Q (Stone, IAEA, INDC(NDS)-0833, 2021). A site's number counts its element's sites in the structure's order.", "Spin–orbit coupling is left out, which can move the gradients at and beside Au. In our tests it moved some heavy elements' by next to nothing, and Bi's in Bi₂Se₃ by over half.", "The gradients are those of the magnetic state, whose order, uneven filling of the orbitals or slight distortion can give a site a gradient or an asymmetry that the structure's symmetry forbids. Where it makes a site's atoms differ, the largest is given. An NQR line leaves out the hyperfine field of that order, which would split it.", "The remaining notes are on the crystal's structure and ground state.", "r²SCAN puts the magnetic metals Cr, Fe and Co too low in energy beside many of their compounds, so one that has been made can seem unstable, most of all where that element is among its competing phases.", "r²SCAN can give a metal moments that are too large, or that the real one lacks, and can choose the wrong order."], "caution": "Some of these results are doubtful; see the notes after them.", "values": {"sites": {"Fe": {"Vzz_1e21_V_per_m2": 0.99, "asymmetry": 0.62}, "Ni1": {"Vzz_1e21_V_per_m2": -1.61, "asymmetry": 1.0, "isotope": "61Ni", "quadrupole_coupling_size_MHz": 6.3, "highest_NQR_line_MHz": 3.63}, "Ni2": {"Vzz_1e21_V_per_m2": -2.2, "asymmetry": 0.1, "isotope": "61Ni", "quadrupole_coupling_size_MHz": 8.63, "highest_NQR_line_MHz": 4.32}, "Ni3": {"Vzz_1e21_V_per_m2": -2.76, "asymmetry": 0.1, "isotope": "61Ni", "quadrupole_coupling_size_MHz": 10.8, "highest_NQR_line_MHz": 5.41}, "Au": {"Vzz_1e21_V_per_m2": 5.97, "asymmetry": 0.86, "Vzz_axis": "along b", "isotope": "197Au", "quadrupole_coupling_size_MHz": 78.9, "highest_NQR_line_MHz": 44.0}}}, "structure": {"cell": {"a": 7.995, "b": 3.592, "c": 7.65, "beta": 107.65}, "sites": [["Fe", "4i", 0.3196, 0, 0.762], ["Ni", "4i", 0.0037, 0, 0.344], ["Ni", "4i", 0.3358, 0, 0.4496], ["Ni", "4i", 0.3365, 0, 0.126], ["Au", "2a", 0, 0, 0]], "relaxed_in": "r²SCAN", "starting_structure": "a calculated one from the Alexandria database"}, "ground_state": {"method": "r²SCAN", "program": "our DFT code", "energy_above_hull_meV_per_atom": 93, "magnetic_order": "ferromagnetic"}, "notes_on_the_results": {"notes": ["By Löwdin's projections in our DFT code, Au's d orbitals hold 9.65 electrons, and dxy + dx²−y² − (dxz + dyz)/2 − dz² is −0.01, with z along the axis of Vzz. These counts move charge from anions to cations, so they compare only between sites with like neighbours, and to about 0.03 electron. A positive imbalance makes Vzz more positive, but uneven p orbitals, which aren't counted, often outweigh it.", "The gradient at Au is less sure than the known error says. Those of linear gold(I) were 11 to 38% too small, and those of square-planar gold(III) up to 1.9 mm/s off, most of all where the measured one is near zero.", "The gradient at Ni1, Ni2 and Ni3 is less sure than the known error says. In our repeats of gradients over 0.3 × 10²¹ V/m² that passed our other checks, our DFT code's and VASP's sizes differed by over a quarter at 17 of 48 sites of Ni, against 4% of the sites of most other elements.", "At Fe, Ni1, Ni2 and Ni3, a coarser mesh of k-points may change the gradient by up to a quarter, or by 0.04 × 10²¹ V/m² where it is small.", "Where the asymmetry is near 1, Vzz's sign and axis say little."]}, "run_times": {"this_property": ["Our DFT code, r²SCAN single point with electric field gradients (9 atoms, 4,752 k-points, spin-polarised): 6.3 min on 16 vCPUs (Intel Xeon).", "Our DFT code, r²SCAN single point with electric field gradients on a coarser k-mesh as a check (9 atoms, 1,944 k-points, spin-polarised): 3.2 min on 16 vCPUs (Intel Xeon).", "Our DFT code, r²SCAN single point (9 atoms, 960 k-points, spin-polarised): 1.9 min on 16 vCPUs (Intel Xeon).", "Together these used 3.0 vCPU-hours."]}}